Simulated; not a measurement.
{"material": "CoSi on CdS(0001)", "family": "semiconductors under one contact", "design": {"semiconductor": "CdS", "face": "(0001)", "contact": "CoSi"}, "name": "CoSi on CdS(0001)", "semiconductor": "CdS", "semiconductor_face": "(0001)", "contact": "CoSi", "contact_structure": "FeSi type", "contact_space_group": "P2_13", "spin": "none, so any magnetic order is left out", "terminating_element": null, "segregated_element": null, "method": "Periodic cells of alternating semiconductor and contact, each with two interfaces and its own orientation of the contact, which takes the strain. The learned potential PET-MAD chose each cell's endings and arrangement. Our DFT code then relaxed all but the semiconductor's middle in r²SCAN (PAW, 480 eV). A barrier joins r²SCAN's Fermi level to the bulk's HSE06 band edges through the electrostatic potential in that middle, with spin–orbit coupling in the valence edge. It is the named face's, and the interface energy is the mean of that face's and the opposite one's. The interface energy is against the bulk semiconductor and the strained contact, whose strain energy is the learned potential's, at the chemical potentials given, which are in the middle of any range that is left free, and against the pure element for any added atoms. That with no reservoir has each cell at the potentials that favour it least, of those that the two crystals allow. A relaxation has settled once its forces are under 0.12 eV/Å and the next step promises under 0.03 eV, or once they are under 0.35 eV/Å and two steps have gained under 0.03 eV.", "check_against_measurements": {"summary": "The calculated electron barriers were compared with 84 published values, for cleanly laid metals and a few silicides on 16 semiconductors, and their difference between two semiconductors under one contact was 0.42 eV off (root mean square), or 0.38 eV without two partly finished cases. Diamond, SiC, GaN and ZnO were then set aside, as their barriers had been 0.6 to 1.2 eV off in separate checks of changing the contact, and on the other eleven it was 0.30 eV off, against 0.58 eV for predicting none, with barriers that were 0.16 eV too low on average, and nearly 0.4 eV on ZnS, ZnTe and CdTe. The difference between two contacts on one III–V crystal was worse than predicting none, and so was that between two nitrides or other such compounds on Si or Ge. On Ge, counting a later comparison, six of the seven contacts that were calculated under 0.35 eV measure 0.49 to 0.60. The ordered alloys, InAs, GaSb, AlSb, AlP, BP, BAs, BeTe, CdSe, the polar faces of CdS, compound contacts on any of these but Si and Ge, hole barriers, interface energies and the effect of changing the face are unchecked.", "properties": {"electron barrier": {"bar": "missed, with an error in a change of 0.42 eV, against a bar of 0.40 and 1.50 for predicting no change, once two partly finished cases are counted", "least_change_taken_as_resolved": "0.45 eV"}}, "failed": {"a barrier's change between two contacts on one III–V crystal": "an error in a change of 0.22 eV, against a bar of 0.40 and 0.17 for predicting no change", "a barrier's change between two nitrides or other such compounds on Si or Ge": "an error in a change of 0.36 eV, against a bar of 0.40 and 0.26 for predicting no change"}}, "notes": ["on this polar face the barrier is rough, as the potential's slope in the semiconductor's middle is followed in a straight line to the face", "every interface is clean and at 0 K; the search lets the outer 3 to 4 Å of each crystal mix, which for a reactive metal can take up most or all of the contact, as that may be only 11 Å thick", "the search is short and can miss the lowest arrangement, and the barriers have no image lowering or band bending", "the k-mesh is shifted to leave out the zone's centre, so states at a band's very edge aren't sampled; a negative barrier means that the Fermi level lies in the band, and its size is rough", "VASP supplied the band edges' small steps from the k-mesh to the true extrema, and the spin–orbit shift", "the search could add or remove outer atoms, so the element that meets the contact needn't be the one that usually ends this face"], "caution": "Some of these results are doubtful; see the notes after them.", "electron_barrier_eV": 0.19, "hole_barrier_eV": 1.97, "hse06_band_gap_eV": 2.16, "interface_energy_J_per_m2": 1.7, "interface_energy_with_no_reservoir_J_per_m2": 2.54, "values_are": "means over the cells", "cells_without_a_result": 0, "barrier_standard_error_eV": 0.11, "barrier_standard_error_is": "from these cells' scatter", "chemical_potentials_against_the_elements_eV": {"Cd": -0.81, "S": -0.81, "Co": -0.49, "Si": -0.49}, "cells": [{"contact_face": "(111)", "contact_strains_percent": [2.8, 2.8], "area_angstrom2": 105.4, "formula": "Cd49Co57S58Si49", "electron_barrier_eV": 0.3, "hole_barrier_eV": 1.87, "interface_energy_J_per_m2": 1.68, "rough_electron_barrier_at_the_opposite_face_eV": 0.4, "k_mesh": [4, 4, 1], "largest_force_eV_per_angstrom": 0.085, "relaxation_settled": true, "thickest_mixed_layer_angstrom": 0.0, "contact_atoms": 106, "contact_atoms_over_3.6_angstrom_from_the_semiconductors": 63, "structure_from_the_learned_potential": {"lattice_angstrom": [[-2.085, -10.835, 0.0], [8.341, -7.223, 0.0], [2.623, 0.402, 36.578]], "species": ["Si", "Si", "Si", "Co", "Co", "Co", "Si", "Si", "Si", "Si", "Si", "Si", "Si", "Si", "Si", "Co", "Co", "Co", "Co", "Co", "Co", "Co", "Co", "Co", "Si", "S", "S", "S", "S", "S", "S", "Cd", "Cd", "Cd", "S", "Cd", "Cd", "Cd", "Cd", "S", "S", "S", "S", "S", "S", "S", "Cd", "Cd", "Cd", "Cd", "Cd", "Cd", "Cd", "S", "S", "S", "S", "S", "S", "S", "Cd", "Cd", "Cd", "Cd", "Cd", "Cd", "Cd", "S", "S", "S", "S", "S", "S", "S", "Cd", "Cd", "Cd", "Cd", "Cd", "Cd", "Cd", "S", "S", "S", "S", "S", "S", "S", "Cd", "Cd", "Cd", "Cd", "Cd", "Cd", "Cd", "S", "S", "S", "S", "S", "S", "S", "Cd", "Cd", "Cd", "Cd", "Cd", "Cd", "Cd", "S", "S", "S", "S", "S", "S", "S", "Cd", "Cd", "Cd", "Cd", "Cd", "Cd", "Cd", "S", "S", "S", "S", "S", "S", "S", "S", "S", "Co", "Co", "Co", "Co", "Co", "Co", "Co", "Co", "Co", "Si", "Si", "Si", "Co", "Co", "Co", "Si", "Si", "Si", "Si", "Si", "Si", "Si", "Si", "Si", "Co", "Co", "Co", "Co", "Co", "Co", "Co", "Co", "Co", "Si", "Si", "Si", "Co", "Co", "Co", "Si", "Si", "Si", "Si", "Si", "Si", "Si", "Si", "Si", "Co", "Co", "Co", "Co", "Co", "Co", "Co", "Co", "Co", "Si", "Si", "Si", "Co", "Co", "Co", "Si", "Si", "Si", "Si", "Si", "Si", "Si", "Si", "Si", "Co", "Co", "Co", "Co", "Co", "Co", "Co", "Co", "Co"], "cartesian_positions_angstrom": [[5.546, -16.921, -15.904], [1.451, -4.79, -15.898], [3.415, -10.788, -15.898], [-0.007, -12.036, -15.756], [4.165, -7.221, -15.674], [6.25, -13.239, -15.638], [7.124, -11.247, -14.884], [-0.802, -7.77, -14.885], [4.09, -13.483, -14.88], [5.216, -5.33, -14.876], [2.003, -7.258, -14.873], [5.278, -9.077, -14.873], [3.352, -3.046, -14.893], [0.952, -10.008, -14.897], [-0.153, -1.385, -14.895], [6.526, -7.298, -14.328], [3.053, -5.14, -14.326], [2.915, -9.226, -14.326], [4.908, -11.24, -14.28], [0.315, -5.858, -14.28], [5.188, -15.406, -14.279], [-1.206, -9.997, -14.293], [2.359, -12.018, -14.289], [0.915, -3.261, -14.289], [-0.007, -12.045, -13.519], [0.169, -4.447, -12.519], [3.758, -12.07, -12.521], [6.479, -15.987, -12.519], [6.292, -8.02, -12.218], [3.794, -4.98, -12.214], [2.404, -8.664, -12.213], [0.259, -7.266, -11.929], [3.994, -14.659, -11.93], [6.152, -10.578, -11.932], [-0.009, -12.033, -11.378], [4.163, -7.224, -11.168], [2.217, -10.764, -10.961], [8.201, -7.138, -10.955], [2.074, -3.764, -10.958], [6.225, -10.866, -9.238], [-0.016, -7.184, -9.238], [4.206, -14.457, -9.236], [4.166, -7.226, -8.689], [2.149, -10.802, -8.516], [2.076, -3.685, -8.515], [8.274, -7.181, -8.512], [-0.147, -4.879, -8.078], [6.269, -15.494, -8.078], [4.291, -12.132, -8.078], [1.945, -8.281, -8.03], [6.192, -8.619, -8.029], [4.359, -4.774, -8.031], [-0.004, -12.038, -8.006], [4.17, -4.816, -5.5], [0.0, -12.039, -5.5], [6.256, -15.65, -5.5], [4.17, -12.039, -5.5], [2.085, -8.427, -5.5], [0.0, -4.816, -5.5], [6.256, -8.427, -5.5], [4.17, -14.446, -4.666], [2.085, -10.835, -4.666], [0.0, -7.223, -4.666], [6.256, -10.835, -4.666], [4.17, -7.223, -4.666], [2.085, -3.612, -4.666], [0.0, 0.0, -4.666], [4.17, -14.446, -2.112], [2.085, -10.835, -2.112], [0.0, -7.223, -2.112], [6.256, -10.835, -2.112], [4.17, -7.223, -2.112], [2.085, -3.612, -2.112], [0.0, 0.0, -2.112], [4.17, -4.816, -1.277], [0.0, -12.039, -1.277], [6.256, -15.65, -1.277], [4.17, -12.039, -1.277], [2.085, -8.427, -1.277], [0.0, -4.816, -1.277], [6.256, -8.427, -1.277], [4.17, -4.816, 1.277], [0.0, -12.039, 1.277], [6.256, -15.65, 1.277], [4.17, -12.039, 1.277], [2.085, -8.427, 1.277], [0.0, -4.816, 1.277], [6.256, -8.427, 1.277], [4.17, -14.446, 2.112], [2.085, -10.835, 2.112], [0.0, -7.223, 2.112], [6.256, -10.835, 2.112], [4.17, -7.223, 2.112], [2.085, -3.612, 2.112], [0.0, 0.0, 2.112], [4.17, -14.446, 4.666], [2.085, -10.835, 4.666], [0.0, -7.223, 4.666], [6.256, -10.835, 4.666], [4.17, -7.223, 4.666], [2.085, -3.612, 4.666], [0.0, 0.0, 4.666], [4.17, -4.816, 5.5], [0.0, -12.039, 5.5], [6.256, -15.65, 5.5], [4.17, -12.039, 5.5], [2.085, -8.427, 5.5], [0.0, -4.816, 5.5], [6.256, -8.427, 5.5], [1.964, -8.522, 8.034], [4.155, -4.786, 8.055], [6.319, -8.38, 8.062], [6.345, -15.765, 8.099], [-0.051, -11.87, 8.038], [4.167, -12.04, 8.052], [-0.03, -4.854, 8.095], [4.112, -7.283, 8.508], [2.018, -3.478, 8.615], [4.262, -14.498, 8.681], [6.229, -10.817, 8.807], [-0.012, -7.261, 9.109], [2.084, -10.927, 9.044], [8.254, -7.186, 9.4], [3.43, -7.934, 10.974], [1.206, -2.154, 10.962], [5.382, -13.971, 11.038], [0.191, -9.739, 11.217], [6.398, -9.843, 11.299], [3.584, -4.407, 11.319], [0.547, -6.154, 11.52], [6.501, -6.524, 11.492], [3.123, -11.323, 11.519], [5.021, -8.153, 12.308], [2.67, -6.513, 12.321], [2.448, -9.294, 12.268], [-1.362, -7.122, 12.437], [-1.095, -11.356, 12.353], [4.364, -15.261, 12.415], [4.84, -12.488, 12.461], [0.024, -2.976, 12.482], [2.624, -2.585, 12.463], [6.069, -10.55, 13.267], [-0.23, -9.16, 13.216], [4.043, -4.401, 13.342], [2.59, -11.679, 13.556], [0.48, -5.574, 13.583], [6.862, -6.812, 13.577], [6.604, -12.94, 14.112], [0.398, -11.768, 14.055], [5.753, -15.645, 14.097], [1.751, -7.5, 14.101], [-0.319, -1.441, 14.09], [1.513, -3.637, 14.121], [3.817, -13.541, 14.109], [4.564, -6.917, 14.12], [3.654, -9.636, 14.11], [5.68, -8.895, 14.865], [1.374, -9.621, 14.834], [2.868, -5.555, 14.898], [-0.556, -7.66, 14.905], [-0.719, -3.616, 14.904], [-1.262, -10.356, 14.854], [1.493, -13.696, 14.91], [5.573, -4.847, 14.912], [4.916, -11.563, 14.922], [0.526, -5.61, 15.765], [2.607, -11.64, 15.744], [6.799, -6.82, 15.754], [3.314, -8.023, 15.923], [5.404, -14.044, 15.931], [1.224, -2.0, 15.944], [6.396, -12.035, 16.641], [0.15, -10.83, 16.604], [4.317, -6.015, 16.64], [2.45, -3.874, 16.643], [4.547, -9.894, 16.626], [-1.693, -8.692, 16.63], [1.074, -8.159, 16.624], [3.164, -14.177, 16.638], [7.326, -9.359, 16.628], [2.094, -6.035, 17.393], [4.18, -12.059, 17.38], [0.02, -0.012, 17.364], [-0.612, -6.757, 17.397], [1.467, -12.781, 17.376], [5.64, -7.965, 17.369], [0.104, -4.051, 17.398], [2.194, -10.067, 17.358], [4.292, -16.088, 17.377], [3.306, -8.006, 18.2], [5.418, -14.046, 18.208], [1.214, -2.016, 18.208], [6.084, -10.43, 18.426], [-0.152, -9.232, 18.418], [4.01, -4.406, 18.426], [0.844, -7.212, 19.164], [2.93, -13.246, 19.123], [7.076, -8.414, 19.142], [5.262, -6.271, 19.146], [-1.011, -5.084, 19.171], [1.064, -11.102, 19.116], [3.856, -10.557, 19.122], [5.946, -16.607, 19.144], [1.761, -4.547, 19.169], [4.859, -8.404, 19.834], [-1.36, -7.257, 19.873], [2.788, -2.412, 19.842], [2.18, -9.171, 19.835], [4.296, -15.195, 19.838], [0.059, -3.154, 19.874], [2.899, -6.437, 19.871], [4.968, -12.487, 19.843], [-1.305, -11.308, 19.836]]}, "structure_relaxed_in_r2scan": {"lattice_angstrom": [[-2.085, -10.835, 0.0], [8.341, -7.223, 0.0], [2.625, 0.402, 36.596]], "species": ["Si", "Si", "Si", "Co", "Co", "Co", "Si", "Si", "Si", "Si", "Si", "Si", "Si", "Si", "Si", "Co", "Co", "Co", "Co", "Co", "Co", "Co", "Co", "Co", "Si", "S", "S", "S", "S", "S", "S", "Cd", "Cd", "Cd", "S", "Cd", "Cd", "Cd", "Cd", "S", "S", "S", "S", "S", "S", "S", "Cd", "Cd", "Cd", "Cd", "Cd", "Cd", "Cd", "S", "S", "S", "S", "S", "S", "S", "Cd", "Cd", "Cd", "Cd", "Cd", "Cd", "Cd", "S", "S", "S", "S", "S", "S", "S", "Cd", "Cd", "Cd", "Cd", "Cd", "Cd", "Cd", "S", "S", "S", "S", "S", "S", "S", "Cd", "Cd", "Cd", "Cd", "Cd", "Cd", "Cd", "S", "S", "S", "S", "S", "S", "S", "Cd", "Cd", "Cd", "Cd", "Cd", "Cd", "Cd", "S", "S", "S", "S", "S", "S", "S", "Cd", "Cd", "Cd", "Cd", "Cd", "Cd", "Cd", "S", "S", "S", "S", "S", "S", "S", "S", "S", "Co", "Co", "Co", "Co", "Co", "Co", "Co", "Co", "Co", "Si", "Si", "Si", "Co", "Co", "Co", "Si", "Si", "Si", "Si", "Si", "Si", "Si", "Si", "Si", "Co", "Co", "Co", "Co", "Co", "Co", "Co", "Co", "Co", "Si", "Si", "Si", "Co", "Co", "Co", "Si", "Si", "Si", "Si", "Si", "Si", "Si", "Si", "Si", "Co", "Co", "Co", "Co", "Co", "Co", "Co", "Co", "Co", "Si", "Si", "Si", "Co", "Co", "Co", "Si", "Si", "Si", "Si", "Si", "Si", "Si", "Si", "Si", "Co", "Co", "Co", "Co", "Co", "Co", "Co", "Co", "Co"], "cartesian_positions_angstrom": [[5.55, -16.929, -15.934], [1.45, -4.778, -15.928], [3.403, -10.79, -15.928], [-0.009, -12.036, -15.779], [4.164, -7.22, -15.702], [6.248, -13.24, -15.669], [7.136, -11.249, -14.94], [-0.812, -7.782, -14.941], [4.079, -13.467, -14.941], [5.22, -5.332, -14.918], [1.999, -7.25, -14.916], [5.271, -9.08, -14.916], [3.35, -3.029, -14.905], [0.939, -10.02, -14.907], [-0.141, -1.389, -14.907], [6.528, -7.311, -14.341], [3.06, -5.13, -14.341], [2.901, -9.221, -14.342], [4.91, -11.236, -14.32], [0.312, -5.858, -14.319], [5.182, -15.402, -14.32], [-1.224, -9.976, -14.309], [2.384, -12.012, -14.304], [0.903, -3.286, -14.305], [-0.005, -12.037, -13.534], [0.209, -4.488, -12.497], [3.774, -12.014, -12.5], [6.424, -15.998, -12.502], [6.297, -8.065, -12.229], [3.83, -4.953, -12.23], [2.364, -8.646, -12.228], [0.192, -7.265, -11.967], [4.026, -14.595, -11.968], [6.19, -10.636, -11.97], [-0.008, -12.036, -11.378], [4.163, -7.223, -11.222], [2.215, -10.746, -10.962], [8.189, -7.146, -10.96], [2.089, -3.772, -10.961], [6.241, -10.863, -9.204], [-0.024, -7.2, -9.203], [4.196, -14.441, -9.204], [4.166, -7.223, -8.717], [2.143, -10.8, -8.509], [2.08, -3.682, -8.508], [8.276, -7.186, -8.508], [-0.138, -4.886, -8.086], [6.257, -15.498, -8.086], [4.295, -12.119, -8.086], [1.958, -8.282, -8.036], [6.187, -8.606, -8.036], [4.353, -4.782, -8.037], [-0.004, -12.038, -8.015], [4.17, -4.816, -5.5], [0.0, -12.039, -5.5], [6.256, -15.65, -5.5], [4.17, -12.039, -5.5], [2.085, -8.427, -5.5], [0.0, -4.816, -5.5], [6.256, -8.427, -5.5], [4.17, -14.446, -4.666], [2.085, -10.835, -4.666], [0.0, -7.223, -4.666], [6.256, -10.835, -4.666], [4.17, -7.223, -4.666], [2.085, -3.612, -4.666], [0.0, 0.0, -4.666], [4.17, -14.446, -2.112], [2.085, -10.835, -2.112], [0.0, -7.223, -2.112], [6.256, -10.835, -2.112], [4.17, -7.223, -2.112], [2.085, -3.612, -2.112], [0.0, 0.0, -2.112], [4.17, -4.816, -1.277], [0.0, -12.039, -1.277], [6.256, -15.65, -1.277], [4.17, -12.039, -1.277], [2.085, -8.427, -1.277], [0.0, -4.816, -1.277], [6.256, -8.427, -1.277], [4.17, -4.816, 1.277], [0.0, -12.039, 1.277], [6.256, -15.65, 1.277], [4.17, -12.039, 1.277], [2.085, -8.427, 1.277], [0.0, -4.816, 1.277], [6.256, -8.427, 1.277], [4.17, -14.446, 2.112], [2.085, -10.835, 2.112], [0.0, -7.223, 2.112], [6.256, -10.835, 2.112], [4.17, -7.223, 2.112], [2.085, -3.612, 2.112], [0.0, 0.0, 2.112], [4.17, -14.446, 4.666], [2.085, -10.835, 4.666], [0.0, -7.223, 4.666], [6.256, -10.835, 4.666], [4.17, -7.223, 4.666], [2.085, -3.612, 4.666], [0.0, 0.0, 4.666], [4.17, -4.816, 5.5], [0.0, -12.039, 5.5], [6.256, -15.65, 5.5], [4.17, -12.039, 5.5], [2.085, -8.427, 5.5], [0.0, -4.816, 5.5], [6.256, -8.427, 5.5], [1.954, -8.521, 8.019], [4.141, -4.793, 8.046], [6.309, -8.396, 8.047], [6.334, -15.768, 8.079], [-0.047, -11.892, 8.025], [4.159, -12.037, 8.031], [-0.036, -4.869, 8.087], [4.106, -7.29, 8.549], [2.004, -3.495, 8.657], [4.25, -14.497, 8.685], [6.224, -10.833, 8.831], [-0.021, -7.281, 9.133], [2.075, -10.916, 9.052], [8.263, -7.207, 9.354], [3.439, -7.941, 10.999], [1.231, -2.175, 10.994], [5.386, -13.961, 11.016], [0.173, -9.681, 11.226], [6.385, -9.853, 11.31], [3.709, -4.408, 11.352], [0.57, -6.12, 11.53], [6.553, -6.562, 11.491], [3.087, -11.343, 11.509], [5.062, -8.123, 12.29], [2.683, -6.517, 12.329], [2.456, -9.316, 12.263], [-1.35, -7.11, 12.397], [-1.123, -11.366, 12.356], [4.394, -15.248, 12.397], [4.81, -12.509, 12.445], [0.051, -3.013, 12.504], [2.669, -2.549, 12.488], [6.063, -10.562, 13.277], [-0.214, -9.154, 13.242], [4.012, -4.41, 13.398], [2.587, -11.703, 13.576], [0.462, -5.546, 13.601], [6.872, -6.79, 13.598], [6.597, -12.945, 14.112], [0.395, -11.757, 14.074], [5.757, -15.643, 14.117], [1.758, -7.474, 14.127], [-0.317, -1.441, 14.096], [1.519, -3.627, 14.145], [3.815, -13.546, 14.132], [4.586, -6.928, 14.143], [3.633, -9.652, 14.14], [5.684, -8.9, 14.85], [1.38, -9.621, 14.829], [2.856, -5.559, 14.912], [-0.55, -7.645, 14.891], [-0.721, -3.626, 14.902], [-1.265, -10.344, 14.853], [1.498, -13.678, 14.926], [5.582, -4.851, 14.909], [4.902, -11.571, 14.912], [0.533, -5.62, 15.782], [2.609, -11.626, 15.763], [6.791, -6.821, 15.773], [3.318, -8.027, 15.916], [5.405, -14.047, 15.928], [1.222, -1.996, 15.941], [6.392, -12.032, 16.643], [0.148, -10.827, 16.613], [4.317, -6.01, 16.649], [2.45, -3.874, 16.655], [4.556, -9.896, 16.628], [-1.681, -8.694, 16.634], [1.072, -8.161, 16.625], [3.162, -14.179, 16.65], [7.317, -9.362, 16.63], [2.097, -6.056, 17.407], [4.179, -12.081, 17.387], [0.016, -0.032, 17.376], [-0.63, -6.748, 17.403], [1.451, -12.77, 17.383], [5.62, -7.952, 17.381], [0.116, -4.037, 17.4], [2.215, -10.057, 17.37], [4.314, -16.075, 17.389], [3.305, -8.007, 18.202], [5.419, -14.044, 18.21], [1.213, -2.014, 18.209], [6.076, -10.43, 18.411], [-0.145, -9.237, 18.4], [4.007, -4.401, 18.413], [0.857, -7.226, 19.147], [2.928, -13.239, 19.126], [7.074, -8.424, 19.133], [5.255, -6.264, 19.137], [-1.027, -5.089, 19.152], [1.072, -11.102, 19.116], [3.849, -10.563, 19.12], [5.955, -16.601, 19.134], [1.763, -4.53, 19.152], [4.865, -8.403, 19.846], [-1.334, -7.277, 19.876], [2.778, -2.419, 19.848], [2.177, -9.16, 19.842], [4.289, -15.2, 19.85], [0.029, -3.168, 19.875], [2.903, -6.406, 19.876], [4.983, -12.488, 19.848], [-1.306, -11.299, 19.847]]}}, {"contact_face": "(111)", "contact_strains_percent": [2.8, 2.8], "area_angstrom2": 105.4, "formula": "Cd49Co69S57Si60", "electron_barrier_eV": 0.08, "hole_barrier_eV": 2.08, "interface_energy_J_per_m2": 1.71, "rough_electron_barrier_at_the_opposite_face_eV": 0.54, "k_mesh": [4, 4, 1], "largest_force_eV_per_angstrom": 0.094, "relaxation_settled": true, "thickest_mixed_layer_angstrom": 0.0, "contact_atoms": 129, "contact_atoms_over_3.6_angstrom_from_the_semiconductors": 87, "structure_from_the_learned_potential": {"lattice_angstrom": [[-2.085, 10.835, 0.0], [-8.341, -7.223, 0.0], [1.877, 5.947, 38.945]], "species": ["Si", "Si", "Si", "Si", "Si", "Si", "Si", "Si", "Si", "Co", "Co", "Co", "Co", "Co", "Co", "Co", "Co", "Co", "Si", "Si", "Si", "Co", "Co", "Co", "Si", "Si", "Si", "Si", "Si", "Si", "Si", "Si", "Si", "Co", "Co", "Co", "Co", "Co", "Co", "Co", "Co", "Co", "S", "S", "S", "S", "S", "S", "S", "Cd", "Cd", "Cd", "Cd", "Cd", "Cd", "Cd", "S", "S", "S", "S", "S", "S", "S", "Cd", "Cd", "Cd", "Cd", "Cd", "Cd", "Cd", "S", "S", "S", "S", "S", "S", "S", "Cd", "Cd", "Cd", "Cd", "Cd", "Cd", "Cd", "S", "S", "S", "S", "S", "S", "S", "Cd", "Cd", "Cd", "Cd", "Cd", "Cd", "Cd", "S", "S", "S", "S", "S", "S", "S", "Cd", "Cd", "Cd", "Cd", "Cd", "Cd", "Cd", "S", "S", "S", "S", "S", "S", "S", "Cd", "Cd", "Cd", "Cd", "Cd", "Cd", "Cd", "S", "S", "S", "S", "S", "S", "S", "Cd", "Cd", "Cd", "Cd", "Cd", "Cd", "Cd", "S", "S", "S", "S", "S", "S", "S", "S", "Co", "Co", "Co", "Co", "Co", "Co", "Co", "Co", "Co", "Si", "Si", "Si", "Co", "Co", "Co", "Si", "Si", "Si", "Si", "Si", "Si", "Si", "Si", "Si", "Co", "Co", "Co", "Co", "Co", "Co", "Co", "Co", "Co", "Si", "Si", "Si", "Co", "Co", "Co", "Si", "Si", "Si", "Si", "Si", "Si", "Si", "Si", "Si", "Co", "Co", "Co", "Co", "Co", "Co", "Co", "Co", "Co", "Si", "Si", "Si", "Co", "Co", "Co", "Si", "Si", "Si", "Si", "Si", "Si", "Si", "Si", "Si", "Co", "Co", "Co", "Co", "Co", "Co", "Co", "Co", "Co", "Si", "Si", "Si", "Co", "Co", "Co"], "cartesian_positions_angstrom": [[-3.426, 3.824, -17.284], [-7.484, 5.809, -17.284], [-9.675, 2.592, -17.275], [-7.164, 1.294, -17.274], [-5.122, 7.329, -17.267], [-9.55, -0.2, -17.275], [-0.932, 2.516, -17.27], [-3.293, 1.015, -17.26], [-5.507, -2.212, -17.248], [-7.459, -0.901, -16.591], [-5.42, 5.135, -16.595], [-7.154, -3.682, -16.591], [-1.377, 4.673, -16.592], [-7.632, 3.424, -16.592], [-5.035, 2.362, -16.583], [-2.969, 8.38, -16.567], [-1.24, 0.32, -16.559], [-3.452, -1.37, -16.494], [-3.307, 6.069, -15.772], [-7.409, -6.043, -15.768], [-5.252, 0.033, -15.702], [-8.777, 1.208, -15.518], [-2.541, 2.505, -15.502], [-4.689, -3.599, -15.495], [-8.892, -0.952, -14.773], [-6.797, 2.142, -14.744], [-4.349, 3.736, -14.744], [-6.485, -2.433, -14.733], [-8.972, -3.739, -14.735], [-6.962, 5.047, -14.733], [-2.268, 9.674, -14.724], [-4.757, 8.15, -14.71], [-2.702, 0.345, -14.694], [-8.492, 3.497, -14.201], [-4.935, 5.82, -14.197], [-2.656, 7.476, -14.193], [-0.61, 1.024, -14.18], [-4.707, 1.609, -14.176], [-6.808, -0.315, -14.139], [-2.249, 4.945, -14.14], [-6.976, -4.55, -14.136], [-4.224, -1.163, -13.962], [-8.289, -5.03, -12.389], [-2.154, 6.299, -12.357], [-5.947, -1.106, -12.307], [-5.896, 5.84, -12.16], [-8.381, 2.73, -12.1], [-2.652, -1.32, -12.102], [-4.306, 2.255, -12.081], [-2.133, 3.565, -11.763], [-8.241, 0.23, -11.731], [-5.95, -3.679, -11.717], [-0.354, -0.269, -11.57], [-6.225, 3.584, -11.121], [-4.194, 7.266, -11.088], [-4.221, 0.149, -10.812], [-2.025, 3.639, -9.13], [-6.267, -3.611, -9.118], [-8.315, 0.006, -9.105], [-0.044, -0.003, -8.997], [-6.276, 3.622, -8.642], [-4.125, 7.204, -8.63], [-4.213, 0.04, -8.401], [-8.335, -4.816, -8.106], [-8.422, 2.349, -8.066], [-1.957, 5.973, -8.066], [-6.38, -1.278, -8.051], [-6.351, 6.087, -8.034], [-4.051, 2.575, -8.022], [-2.024, -1.178, -8.006], [-8.341, -4.816, -5.5], [-2.085, 6.019, -5.5], [-6.256, -1.204, -5.5], [-8.341, 2.408, -5.5], [-2.085, -1.204, -5.5], [-4.17, 2.408, -5.5], [-6.256, 6.019, -5.5], [-6.256, -3.612, -4.666], [-8.341, 0.0, -4.666], [-4.17, 0.0, -4.666], [-6.256, 3.612, -4.666], [0.0, 0.0, -4.666], [-2.085, 3.612, -4.666], [-4.17, 7.223, -4.666], [-6.256, -3.612, -2.112], [-8.341, 0.0, -2.112], [-4.17, 0.0, -2.112], [-6.256, 3.612, -2.112], [0.0, 0.0, -2.112], [-2.085, 3.612, -2.112], [-4.17, 7.223, -2.112], [-8.341, -4.816, -1.277], [-2.085, 6.019, -1.277], [-6.256, -1.204, -1.277], [-8.341, 2.408, -1.277], [-2.085, -1.204, -1.277], [-4.17, 2.408, -1.277], [-6.256, 6.019, -1.277], [-8.341, -4.816, 1.277], [-2.085, 6.019, 1.277], [-6.256, -1.204, 1.277], [-8.341, 2.408, 1.277], [-2.085, -1.204, 1.277], [-4.17, 2.408, 1.277], [-6.256, 6.019, 1.277], [-6.256, -3.612, 2.112], [-8.341, 0.0, 2.112], [-4.17, 0.0, 2.112], [-6.256, 3.612, 2.112], [0.0, 0.0, 2.112], [-2.085, 3.612, 2.112], [-4.17, 7.223, 2.112], [-6.256, -3.612, 4.666], [-8.341, 0.0, 4.666], [-4.17, 0.0, 4.666], [-6.256, 3.612, 4.666], [0.0, 0.0, 4.666], [-2.085, 3.612, 4.666], [-4.17, 7.223, 4.666], [-8.341, -4.816, 5.5], [-2.085, 6.019, 5.5], [-6.256, -1.204, 5.5], [-8.341, 2.408, 5.5], [-2.085, -1.204, 5.5], [-4.17, 2.408, 5.5], [-6.256, 6.019, 5.5], [-4.226, 2.339, 8.03], [-8.386, 2.506, 8.028], [-6.14, 6.043, 8.032], [-6.282, -1.176, 8.066], [-2.102, 5.974, 8.067], [-8.29, -4.798, 8.071], [-2.087, -1.202, 8.209], [-8.368, 0.051, 8.697], [-6.256, 3.661, 8.729], [-2.105, 3.563, 8.752], [-6.197, -3.608, 8.766], [-4.209, -0.021, 9.019], [-0.018, 0.055, 9.026], [-4.104, 7.224, 9.072], [-9.223, 0.888, 11.028], [-2.502, 2.311, 11.035], [-4.894, -3.391, 11.05], [-6.38, 3.003, 11.291], [-8.277, -2.447, 11.369], [-7.917, -6.705, 11.552], [-4.847, -0.051, 11.568], [-3.871, 6.51, 11.575], [-4.147, 1.936, 12.346], [-8.633, 2.447, 12.337], [-5.925, 6.243, 12.447], [-1.615, 1.014, 12.473], [-2.424, 8.048, 12.483], [-4.246, -1.958, 12.497], [-8.225, -0.226, 12.529], [-6.386, -3.657, 12.535], [-1.996, 3.724, 12.54], [-2.06, -1.248, 13.1], [-6.22, 3.675, 13.27], [-8.324, -2.466, 13.457], [-7.593, -6.041, 13.584], [-5.578, -0.03, 13.601], [-3.441, 5.928, 13.61], [-3.63, 3.715, 14.066], [-7.674, 5.75, 14.073], [-7.4, 1.227, 14.067], [-1.078, 2.433, 14.161], [-9.958, 2.513, 14.145], [-1.448, 6.885, 14.169], [-5.746, -2.233, 14.178], [-3.461, 0.865, 14.166], [-5.256, 7.347, 14.203], [-7.808, 3.357, 14.858], [-5.266, 2.323, 14.864], [-5.613, 5.076, 14.892], [-1.394, 0.203, 14.94], [-3.213, 8.287, 14.954], [-3.654, -1.384, 14.96], [-7.346, -3.765, 14.981], [-7.671, -0.962, 14.984], [-1.6, 4.582, 14.988], [-7.614, -6.064, 15.772], [-3.45, 5.971, 15.792], [-5.547, -0.032, 15.783], [-2.763, 2.358, 15.972], [-4.834, -3.645, 15.983], [-9.016, 1.163, 15.974], [-2.52, 9.665, 16.664], [-4.605, 3.649, 16.638], [-6.681, -2.372, 16.695], [-0.731, 3.311, 16.693], [-4.893, 8.155, 16.678], [-6.981, 2.128, 16.628], [-7.113, 4.947, 16.638], [-9.207, -1.069, 16.697], [-2.937, 0.127, 16.667], [-8.735, 3.479, 17.394], [-2.492, 4.67, 17.445], [-4.577, -1.337, 17.428], [-6.976, -4.579, 17.432], [-2.81, 7.462, 17.431], [-4.907, 1.451, 17.399], [-0.888, 0.977, 17.421], [-5.058, 5.783, 17.411], [-7.15, -0.222, 17.435], [-2.764, 2.37, 18.236], [-4.84, -3.656, 18.239], [-9.014, 1.165, 18.234], [-6.232, 3.571, 18.458], [-8.321, -2.452, 18.502], [-2.06, -1.242, 18.479], [-3.913, 0.034, 19.161], [-8.074, 4.851, 19.154], [-1.828, 6.05, 19.184], [-4.2, 4.526, 19.168], [-6.29, -1.489, 19.174], [-2.117, 10.555, 19.159], [-8.503, -4.687, 19.176], [-4.327, 7.348, 19.172], [-6.425, 1.337, 19.156], [-1.802, 1.079, 19.89], [-5.955, 5.883, 19.89], [-8.056, -0.13, 19.907], [-2.121, 3.843, 19.928], [-4.203, -2.177, 19.892], [-8.376, 2.648, 19.884], [-4.364, 2.177, 19.888], [-6.442, -3.842, 19.902], [-2.272, 8.198, 19.897], [-6.231, 3.569, 20.72], [-8.331, -2.448, 20.763], [-2.065, -1.25, 20.735], [-7.626, -6.056, 20.928], [-3.439, 5.972, 20.968], [-5.546, -0.045, 20.929]]}, "structure_relaxed_in_r2scan": {"lattice_angstrom": [[-2.085, 10.835, 0.0], [-8.341, -7.223, 0.0], [1.878, 5.949, 38.951]], "species": ["Si", "Si", "Si", "Si", "Si", "Si", "Si", "Si", "Si", "Co", "Co", "Co", "Co", "Co", "Co", "Co", "Co", "Co", "Si", "Si", "Si", "Co", "Co", "Co", "Si", "Si", "Si", "Si", "Si", "Si", "Si", "Si", "Si", "Co", "Co", "Co", "Co", "Co", "Co", "Co", "Co", "Co", "S", "S", "S", "S", "S", "S", "S", "Cd", "Cd", "Cd", "Cd", "Cd", "Cd", "Cd", "S", "S", "S", "S", "S", "S", "S", "Cd", "Cd", "Cd", "Cd", "Cd", "Cd", "Cd", "S", "S", "S", "S", "S", "S", "S", "Cd", "Cd", "Cd", "Cd", "Cd", "Cd", "Cd", "S", "S", "S", "S", "S", "S", "S", "Cd", "Cd", "Cd", "Cd", "Cd", "Cd", "Cd", "S", "S", "S", "S", "S", "S", "S", "Cd", "Cd", "Cd", "Cd", "Cd", "Cd", "Cd", "S", "S", "S", "S", "S", "S", "S", "Cd", "Cd", "Cd", "Cd", "Cd", "Cd", "Cd", "S", "S", "S", "S", "S", "S", "S", "Cd", "Cd", "Cd", "Cd", "Cd", "Cd", "Cd", "S", "S", "S", "S", "S", "S", "S", "S", "Co", "Co", "Co", "Co", "Co", "Co", "Co", "Co", "Co", "Si", "Si", "Si", "Co", "Co", "Co", "Si", "Si", "Si", "Si", "Si", "Si", "Si", "Si", "Si", "Co", "Co", "Co", "Co", "Co", "Co", "Co", "Co", "Co", "Si", "Si", "Si", "Co", "Co", "Co", "Si", "Si", "Si", "Si", "Si", "Si", "Si", "Si", "Si", "Co", "Co", "Co", "Co", "Co", "Co", "Co", "Co", "Co", "Si", "Si", "Si", "Co", "Co", "Co", "Si", "Si", "Si", "Si", "Si", "Si", "Si", "Si", "Si", "Co", "Co", "Co", "Co", "Co", "Co", "Co", "Co", "Co", "Si", "Si", "Si", "Co", "Co", "Co"], "cartesian_positions_angstrom": [[-3.43, 3.824, -17.31], [-7.488, 5.799, -17.31], [-9.684, 2.59, -17.296], [-7.157, 1.288, -17.295], [-5.116, 7.333, -17.288], [-9.548, -0.208, -17.306], [-0.924, 2.517, -17.299], [-3.294, 1.005, -17.277], [-5.508, -2.216, -17.282], [-7.442, -0.907, -16.603], [-5.421, 5.148, -16.584], [-7.152, -3.698, -16.612], [-1.39, 4.678, -16.609], [-7.646, 3.412, -16.582], [-5.023, 2.355, -16.572], [-2.979, 8.353, -16.578], [-1.222, 0.323, -16.559], [-3.46, -1.36, -16.484], [-3.298, 6.064, -15.805], [-7.41, -6.033, -15.803], [-5.258, 0.018, -15.718], [-8.782, 1.225, -15.539], [-2.544, 2.501, -15.512], [-4.682, -3.605, -15.508], [-8.898, -0.955, -14.825], [-6.81, 2.135, -14.745], [-4.337, 3.735, -14.745], [-6.496, -2.427, -14.79], [-8.953, -3.742, -14.789], [-6.964, 5.05, -14.747], [-2.266, 9.682, -14.771], [-4.741, 8.128, -14.75], [-2.717, 0.349, -14.727], [-8.501, 3.516, -14.216], [-4.926, 5.82, -14.217], [-2.632, 7.479, -14.226], [-0.609, 1.025, -14.205], [-4.715, 1.608, -14.182], [-6.813, -0.332, -14.142], [-2.246, 4.944, -14.17], [-6.98, -4.556, -14.169], [-4.216, -1.185, -13.987], [-8.281, -5.026, -12.37], [-2.173, 6.299, -12.357], [-5.917, -1.098, -12.326], [-5.853, 5.837, -12.139], [-8.39, 2.749, -12.083], [-2.647, -1.318, -12.071], [-4.315, 2.267, -12.073], [-2.118, 3.579, -11.8], [-8.237, 0.222, -11.796], [-5.952, -3.695, -11.77], [-0.368, -0.247, -11.573], [-6.236, 3.591, -11.114], [-4.165, 7.269, -11.055], [-4.235, 0.157, -10.813], [-2.033, 3.635, -9.112], [-6.264, -3.604, -9.11], [-8.32, 0.01, -9.106], [-0.041, -0.002, -8.97], [-6.278, 3.627, -8.626], [-4.126, 7.211, -8.591], [-4.217, 0.042, -8.392], [-8.329, -4.811, -8.123], [-8.418, 2.343, -8.076], [-1.953, 5.97, -8.078], [-6.383, -1.272, -8.064], [-6.354, 6.094, -8.041], [-4.059, 2.572, -8.027], [-2.03, -1.168, -8.008], [-8.341, -4.816, -5.5], [-2.085, 6.019, -5.5], [-6.256, -1.204, -5.5], [-8.341, 2.408, -5.5], [-2.085, -1.204, -5.5], [-4.17, 2.408, -5.5], [-6.256, 6.019, -5.5], [-6.256, -3.612, -4.666], [-8.341, 0.0, -4.666], [-4.17, 0.0, -4.666], [-6.256, 3.612, -4.666], [0.0, 0.0, -4.666], [-2.085, 3.612, -4.666], [-4.17, 7.223, -4.666], [-6.256, -3.612, -2.112], [-8.341, 0.0, -2.112], [-4.17, 0.0, -2.112], [-6.256, 3.612, -2.112], [0.0, 0.0, -2.112], [-2.085, 3.612, -2.112], [-4.17, 7.223, -2.112], [-8.341, -4.816, -1.277], [-2.085, 6.019, -1.277], [-6.256, -1.204, -1.277], [-8.341, 2.408, -1.277], [-2.085, -1.204, -1.277], [-4.17, 2.408, -1.277], [-6.256, 6.019, -1.277], [-8.341, -4.816, 1.277], [-2.085, 6.019, 1.277], [-6.256, -1.204, 1.277], [-8.341, 2.408, 1.277], [-2.085, -1.204, 1.277], [-4.17, 2.408, 1.277], [-6.256, 6.019, 1.277], [-6.256, -3.612, 2.112], [-8.341, 0.0, 2.112], [-4.17, 0.0, 2.112], [-6.256, 3.612, 2.112], [0.0, 0.0, 2.112], [-2.085, 3.612, 2.112], [-4.17, 7.223, 2.112], [-6.256, -3.612, 4.666], [-8.341, 0.0, 4.666], [-4.17, 0.0, 4.666], [-6.256, 3.612, 4.666], [0.0, 0.0, 4.666], [-2.085, 3.612, 4.666], [-4.17, 7.223, 4.666], [-8.341, -4.816, 5.5], [-2.085, 6.019, 5.5], [-6.256, -1.204, 5.5], [-8.341, 2.408, 5.5], [-2.085, -1.204, 5.5], [-4.17, 2.408, 5.5], [-6.256, 6.019, 5.5], [-4.231, 2.347, 8.019], [-8.38, 2.51, 8.016], [-6.144, 6.054, 8.014], [-6.271, -1.172, 8.055], [-2.103, 5.984, 8.055], [-8.299, -4.799, 8.061], [-2.082, -1.193, 8.186], [-8.356, 0.051, 8.718], [-6.255, 3.671, 8.734], [-2.111, 3.576, 8.781], [-6.207, -3.607, 8.773], [-4.192, -0.015, 9.039], [-0.017, 0.05, 9.043], [-4.105, 7.244, 9.074], [-9.22, 0.888, 11.032], [-2.506, 2.302, 11.042], [-4.914, -3.372, 11.049], [-6.375, 3.076, 11.326], [-8.289, -2.455, 11.4], [-7.883, -6.656, 11.551], [-4.913, -0.047, 11.562], [-3.822, 6.445, 11.548], [-4.145, 1.919, 12.337], [-8.636, 2.434, 12.336], [-5.927, 6.249, 12.406], [-1.612, 0.998, 12.457], [-2.442, 8.046, 12.457], [-4.244, -1.949, 12.473], [-8.184, -0.22, 12.516], [-6.4, -3.704, 12.525], [-2.025, 3.752, 12.525], [-2.066, -1.249, 13.11], [-6.233, 3.63, 13.34], [-8.327, -2.464, 13.482], [-7.591, -6.024, 13.609], [-5.583, -0.025, 13.63], [-3.444, 5.921, 13.629], [-3.626, 3.716, 14.107], [-7.674, 5.747, 14.106], [-7.404, 1.226, 14.099], [-1.097, 2.431, 14.159], [-9.951, 2.532, 14.164], [-1.444, 6.9, 14.164], [-5.736, -2.245, 14.175], [-3.48, 0.859, 14.192], [-5.249, 7.329, 14.204], [-7.832, 3.359, 14.874], [-5.261, 2.3, 14.874], [-5.608, 5.07, 14.884], [-1.392, 0.203, 14.921], [-3.215, 8.287, 14.93], [-3.652, -1.391, 14.942], [-7.345, -3.771, 14.976], [-7.662, -0.958, 14.979], [-1.606, 4.587, 14.981], [-7.619, -6.073, 15.79], [-3.452, 5.981, 15.804], [-5.533, -0.038, 15.804], [-2.76, 2.35, 15.967], [-4.827, -3.646, 15.973], [-9.023, 1.164, 15.97], [-2.534, 9.662, 16.668], [-4.613, 3.638, 16.653], [-6.684, -2.375, 16.698], [-0.729, 3.316, 16.697], [-4.887, 8.162, 16.682], [-6.982, 2.13, 16.645], [-7.104, 4.94, 16.653], [-9.203, -1.077, 16.7], [-2.928, 0.114, 16.673], [-8.753, 3.463, 17.404], [-2.508, 4.658, 17.44], [-4.586, -1.357, 17.43], [-6.954, -4.582, 17.428], [-2.789, 7.458, 17.431], [-4.882, 1.438, 17.41], [-0.896, 0.996, 17.422], [-5.057, 5.806, 17.414], [-7.157, -0.205, 17.431], [-2.761, 2.369, 18.24], [-4.836, -3.656, 18.239], [-9.015, 1.164, 18.239], [-6.233, 3.57, 18.448], [-8.322, -2.452, 18.492], [-2.061, -1.246, 18.478], [-3.913, 0.031, 19.157], [-8.076, 4.849, 19.151], [-1.829, 6.05, 19.179], [-4.197, 4.53, 19.163], [-6.29, -1.492, 19.168], [-2.118, 10.552, 19.153], [-8.502, -4.688, 19.167], [-4.325, 7.344, 19.169], [-6.422, 1.333, 19.15], [-1.813, 1.06, 19.903], [-5.968, 5.871, 19.892], [-8.069, -0.145, 19.912], [-2.098, 3.841, 19.935], [-4.178, -2.18, 19.903], [-8.36, 2.643, 19.889], [-4.368, 2.195, 19.888], [-6.446, -3.821, 19.901], [-2.284, 8.217, 19.909], [-6.23, 3.571, 20.71], [-8.33, -2.45, 20.755], [-2.064, -1.25, 20.742], [-7.629, -6.057, 20.904], [-3.436, 5.977, 20.954], [-5.545, -0.05, 20.906]]}}], "notes_on_the_results": {"notes": ["in cells 1 and 2 the two interfaces together are rich in the semiconductor's anions, as the search could choose among a face's endings and add atoms; a real contact with fewer to draw on could have another barrier", "at electron barriers under 0.18 eV the Fermi level is inside r²SCAN's own conduction band, whose electrons may hold the barrier up", "the search could add or remove atoms at the chemical potentials given, as if from a reservoir, and the interface energy includes what that gained; had the two crystals been their only source, with pure elements left over, the same cells would give 2.54 J/m², or less if those elements reacted in turn", "the calculated gap is 0.2 to 0.4 eV narrower than the measured one"]}, "run_times": ["structure search with the learned potential PET-MAD, 4 runs (213 to 251 atoms): 1,639 to 2,205 s each on 16 vCPUs (AMD EPYC).", "r²SCAN relaxation in our DFT code, 2 runs (213 to 235 atoms): 480 to 792 s each on 16 vCPUs (AMD EPYC, Intel Xeon).", "r²SCAN single point in our DFT code (213 atoms): 955 s on 60 vCPUs (AMD EPYC).", "r²SCAN single point in our DFT code (235 atoms): 330 s on 60 vCPUs (Intel Xeon)."]}